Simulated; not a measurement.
{"formula": "Sr2TiO4", "space_group": "I4/mmm", "property": "Seebeck coefficient against doping and temperature", "of": {"carriers": "electrons"}, "method": {"name": "Boltzmann equation at a constant relaxation time, on r²SCAN's bands with spin–orbit coupling", "program": "The DFT code and BoltzTraP2 26.3.1", "known_error": "In our only tests with gaps over 1 eV in r²SCAN, on three oxides and TiCoSb, whose gaps reach 2.2 eV, it fell short of all 14 measured coefficients, typically by a third."}, "notes": ["BoltzTraP2 interpolated the bands from 210 k-points that symmetry leaves distinct, and misses further points near the edges by about 1 meV.", "Each mass is that of one parabolic band with as many electrons and the same conductivity or Seebeck coefficient.", "While one sign of carrier conducts, the coefficient depends on how the relaxation time changes with energy, and not on its length. The second set of values has scattering in proportion to the density of states, which in doped crystals missed measurements by more, nearly always falling short, and sometimes had the wrong sign.", "The highest power factor is sought among the dopings of 10¹⁷ to 10²¹ per cm³ that give the coefficient the carriers' own sign, and leave the Fermi level within 0.5 eV of the gap.", "Doping only moves the Fermi level in the static crystal's bands, which is crude at 10²¹ per cm³. Phonon drag and polarons are left out, and whether the crystal can be so doped or so heated isn't calculated.", "The remaining notes are on the crystal's structure and ground state.", "The gap in r²SCAN is typically 20 to 30% too narrow, by our tests."], "caution": "Some of these results are doubtful; see the notes after them.", "values": {"net_doping_per_cm3": [1e+18, 1e+19, 1e+20, 1e+21], "seebeck_coefficient_microvolt_per_K": {"300 K": [-544, -346, -150, -21], "600 K": [-604, -406, -208, -43], "900 K": [-640, -441, -243, -64]}, "seebeck_coefficient_with_scattering_by_density_of_states_microvolt_per_K": {"300 K": [-536, -338, -145, -16], "600 K": [-597, -399, -201, -34], "900 K": [-630, -432, -234, -51]}, "seebeck_coefficient_by_axis_microvolt_per_K": {"a": {"300 K": [-544, -346, -150, -21], "600 K": [-604, -406, -208, -43], "900 K": [-640, -441, -243, -64]}, "c": {"300 K": [-450, -251, -52, -36], "600 K": [-504, -305, -104, -321], "900 K": [-650, -517, -388, -698]}}, "conductivity_over_relaxation_time_1e18_per_ohm_m_s": {"300 K": [0.041, 0.41, 4.1, 34], "600 K": [0.04, 0.4, 3.9, 34], "900 K": [0.038, 0.38, 3.8, 33]}, "conductivity_over_relaxation_time_by_axis_1e18_per_ohm_m_s": {"a": {"300 K": [0.062, 0.62, 6.1, 52], "600 K": [0.06, 0.6, 5.9, 51], "900 K": [0.058, 0.58, 5.7, 50]}, "c": {"300 K": [2.2e-05, 0.0002, 0.0011, 0.0007], "600 K": [9.6e-06, 9.3e-05, 0.00065, 0.0013], "900 K": [6.5e-06, 6.8e-05, 0.00058, 0.014]}}, "fermi_level_above_the_conduction_band_bottom_eV": {"300 K": [-0.11, -0.05, 0.03, 0.31], "600 K": [-0.26, -0.14, 0.0, 0.31], "900 K": [-0.42, -0.24, -0.05, 0.3]}, "conductivity_mass_in_electron_masses": {"300 K": [0.68, 0.68, 0.69, 0.82], "600 K": [0.71, 0.71, 0.72, 0.83], "900 K": [0.73, 0.73, 0.74, 0.85]}, "seebeck_mass_in_electron_masses": {"300 K": [1.5, 1.5, 1.3, 0.71], "600 K": [1.2, 1.2, 1.1, 0.72], "900 K": [1.0, 1.0, 0.99, 0.73]}, "highest_power_factor_over_relaxation_time_1e10_W_per_m_K2_s": {"300 K": 9.3, "600 K": 18, "900 K": 26}, "doping_at_that_power_factor_per_cm3": {"300 K": 8e+19, "600 K": 2e+20, "900 K": 2e+20}, "seebeck_coefficient_at_that_power_factor_microvolt_per_K": {"300 K": -169, "600 K": -170, "900 K": -172}, "gap_of_these_bands_eV": 2.43}, "structure": {"cell": {"a": 3.889, "c": 12.586}, "sites": [["Sr", "4e", 0, 0, 0.3547], ["Ti", "2a", 0, 0, 0], ["O", "4c", 0, 0.5, 0], ["O", "4e", 0, 0, 0.1578]], "relaxed_in": "r²SCAN", "starting_structure": "a measured one from the Crystallography Open Database"}, "ground_state": {"method": "r²SCAN", "program": "dft", "energy_above_hull_meV_per_atom": 0, "magnetic_order": "none"}, "notes_on_the_results": {"notes": ["The bands have a gap of 2.43 eV, against a gap of 2.43 eV without spin–orbit coupling.", "Within 0.3 eV of their bottom, the conduction bands have minima at Γ (one valley).", "The values without an axis are for grains of all orientations side by side. It can conduct under 5% as well along c as it does at best, so the coefficient there is of little use.", "The remaining notes are on the crystal's structure and ground state.", "Learned potentials relaxed some other structures of this formula and put them higher, and DFT didn't calculate them, so one may still be lower."]}, "run_times": {"this_property": ["r²SCAN+SOC single point with band energies, 3 runs (7 atoms, 100 k-points): from 10 s (bands at 48 k-points) to 23 s (bands at 131 k-points) on 16 vCPUs, summing to 47 s.", "BoltzTraP2, band interpolation and Boltzmann transport (7 atoms, 10 bands, 210 irreducible k-points): 7 s on 4 vCPUs (AMD EPYC).", "BoltzTraP2, band interpolation and search for valleys (7 atoms, 10 bands, 210 irreducible k-points): 3 s on 4 vCPUs (AMD EPYC).", "Together these used 13 vCPU-minutes."]}}